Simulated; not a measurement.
{"formula": "RuAsS", "space_group": "P2_1/c", "property": "refractive index and optical absorption", "method": {"name": "r²SCAN by independent particles, moved to HSE06's gap, without excitons, local fields, phonons or spin–orbit coupling", "program": "dft", "known_error": "In our tests on 54 crystals with direct gaps over 1.2 eV, it missed the refractive index measured below the gap by 3% on average, while Abbe numbers were about a quarter too high, and absorption near the edge was often only half the measured."}, "notes": ["The onsets share the error of HSE06's gap. In our tests on 13 compounds of Ru, Rh or Os without moments, to which it gave under 2.3 eV, HSE06's gap was always wider than the measured one, by 0.35 eV on average.", "Coordinates of k are in the reciprocal axes of the conventional cell."], "structure": {"cell": {"a": 5.924, "b": 5.91, "c": 5.97, "beta": 111.15}, "sites": [["Ru", "4e", 0.216, 0.0052, 0.2036], ["As", "4e", 0.35, 0.6259, 0.1283], ["S", "4e", 0.1573, 0.126, 0.815]], "relaxed_in": "r²SCAN", "starting_structure": "a calculated one from the Materials Project"}, "values": {"refractive_index_at_long_wavelengths": 3.93, "electronic_permittivity": 15.4, "refractive_index_at_589_nm": 5.09, "refractive_index_at_589_nm_by_polarisation": {"at 27° from a": 4.73, "along b": 5.19, "at 48° from c": 5.38}, "birefringence_at_long_wavelengths": 0.105, "birefringence_at_589_nm": 0.649, "abbe_number": null, "onset_of_direct_absorption_at_1_per_μm_eV": 1.94, "onset_above_band_gap_eV": 0.4, "onset_of_direct_absorption_at_10_per_μm_eV": 2.05, "direct_absorption_at_589_nm_per_μm": 13, "efficiency_of_an_ideal_solar_cell_0.5_μm_thick_by_direct_absorption_percent": 18.1}, "ground_state": {"method": "r²SCAN", "program": "dft", "energy_above_hull_meV_per_atom": 0, "magnetic_order": "none"}, "notes_on_the_results": {"notes": ["Every transition is moved up by 0.63 eV, which makes the least direct gap 1.94 eV, as in HSE06. The band gap in HSE06 is 1.55 eV, and without phonons nothing is absorbed between the two.", "The transition across r²SCAN's least direct gap, at a point near k = (0.07, 0.32, 0.08), is weak: its Kane energy 2|p|²/m is 0.28 eV, as a mean over polarisations. The first transition at that point whose mean Kane energy is 1 eV or more lies 1.40 eV higher.", "Some polarisation reaches 1 per μm at 1.94 eV, and at 2.08 eV all of them do, a spread of 0.14 eV. The first polarisation lies along b and the last at 9° from a, 90° apart.", "Up to 9 eV, the mean ε₂, smoothed, has a peak of 24 at 4.1 eV.", "Light of 589 nm lies above the direct gap, so the index there is the real part of a complex one, which we haven't tested and which can change fast with the wavelength. The mean index doesn't rise from 656 nm to 486, where it is 4.79 and 4.78, so it has no Abbe number.", "Sunlight (AM1.5G) offers 27.4 mA/cm² above the band gap of 1.55 eV, of which a film 500 nm thick on a mirror, with no reflection at its front, absorbs 15.9 by direct transitions. With only the radiative loss of a perfect absorber with that gap, a film's efficiency would be 18.1%. With so indirect a gap a real film also absorbs with a phonon's help, as silicon does, and could be far more efficient.", "The remaining notes are on the crystal's structure and ground state.", "At its size, the gap in r²SCAN is typically 20 to 40% too narrow, by our tests, and can be under half the real one."]}, "run_times": {"this_property": ["HSE06 single point with band energies (12 atoms, 80 k-points, bands at 9 k-points): 41 s on 16 vCPUs (AMD EPYC).", "r²SCAN single point with independent-particle optics, 2 runs (12 atoms, 96 k-points): 18 s (1 k-point for the optics, 37 empty bands) and 6.7 min (61 empty bands) on 4 vCPUs (AMD EPYC).", "Together these used 39 vCPU-minutes."]}}